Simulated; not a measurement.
{"formula": "SrZr2F10", "space_group": "C2/c", "property": "spin–orbit splittings at the band edges", "method": {"name": "r²SCAN with spin–orbit coupling", "program": "dft", "known_error": "In our tests on 11 semiconductors with no atom heavier than tellurium, r²SCAN's split-off energies were typically 5% under the measured ones (in Carrier and Wei, arXiv:cond-mat/0403409), while its gaps are usually too narrow, and its spin splittings have had only one test against measurement (Sakano et al., arXiv:1205.3005)."}, "notes": ["The bands, and so the gap, were made self-consistent with spin–orbit coupling, with no atom moved.", "The crystal has an inversion, which with time reversal keeps every level twofold, so no band's spins are split.", "The remaining notes are on the crystal's structure and ground state.", "The gap of a halide in r²SCAN is typically 25 to 35% too narrow, by our tests."], "values": {"r²SCAN_gap_without_the_coupling_eV": 6.7, "r²SCAN_gap_with_the_coupling_eV": 6.7, "valence_top_at": "Γ", "conduction_bottom_at": "Γ", "valence_spin_splitting_meV": 0, "valence_spin_splitting_coefficient_α_eV_Å": 0, "conduction_spin_splitting_meV": 0, "conduction_spin_splitting_coefficient_α_eV_Å": 0}, "structure": {"cell": {"a": 5.801, "b": 15.696, "c": 8.803, "beta": 106.2}, "sites": [["Sr", "4e", 0, 0.0732, 0.25], ["Zr", "8f", 0.1866, 0.3487, 0.0855], ["F", "4e", 0, 0.3127, 0.25], ["F", "4e", 0, 0.8031, 0.25], ["F", "8f", 0.1325, 0.3634, 0.5693], ["F", "8f", 0.134, 0.2116, 0.0699], ["F", "8f", 0.1906, 0.0595, 0.0293], ["F", "8f", 0.2441, 0.4454, 0.2367]], "relaxed_in": "r²SCAN", "starting_structure": "a guess, made by putting other elements into another crystal's structure, and relaxing or resizing it with learned potentials"}, "ground_state": {"method": "r²SCAN", "program": "dft", "energy_above_hull_meV_per_atom": 26, "magnetic_order": "none"}, "notes_on_the_results": {"notes": ["Without the coupling, neither edge is a threefold level that lies clear of the other bands, so no split-off energy is given."]}, "run_times": {"this_property": ["r²SCAN+SOC single point with band energies (26 atoms, 24 k-points, with a search for the band edges over many further k-points): 29 s on 16 vCPUs (AMD EPYC)."]}}